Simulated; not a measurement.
{"material": "Pb(111) on VSi₂(0001) (C40 structure)", "family": "metal films on silicides and a germanide", "design": {"metal": "Pb(111)", "substrate": "VSi2(0001)"}, "interface": "Pb(111) on VSi₂(0001) (C40 structure)", "metal_structure": "fcc", "model": "A clean film on a clean face, at 0 K. It is strained to a common cell with at least six of its atoms to a layer, and never to a smaller one or a multiple of that, even where the two lattices match, so it usually meets the face at many different sites. The work of adhesion is the work to part them, or twice the metal's surface energy if that is less. The contact angle follows from it by the Young–Dupré equation.", "method": "r²SCAN+rVV10 with PAW at 450 eV, in the DFT code. The learned potential PET-MAD searched for the face's reconstruction and the film's placing, and DFT relaxed the lowest that it found, with the ceramic's lower half held and the film's outer layers rigid. There is no dipole correction. Each material's crystal and surface energy, and an insulator's band edges, were calculated once beforehand, and aren't among this design's timed runs.", "check_against_measurements": {"summary": "No measurement of wetting was found for these crystals, so the values are unchecked. On insulating oxides and halides, the same method's changes were 0.73 J/m² off, against 0.84 for predicting none.", "properties": {}}, "work_of_adhesion_J_per_m2": 0.93, "work_to_part_J_per_m2": 1.39, "work_to_part_before_sides_relax_J_per_m2": 1.61, "work_to_part_by_PET_MAD_J_per_m2": 1.23, "given_back_as_sides_relax_J_per_m2": {"film": 0.18, "ceramic": 0.05}, "contact_angle_degrees": 0, "metal_surface_energy_J_per_m2": 0.47, "ceramic_surface_energy_mean_of_both_faces_J_per_m2": 2.53, "first_layer_above_highest_ceramic_atom_angstrom": 2.57, "first_layer_to_nearest_ceramic_atom": {"Pb–V": {"least_angstrom": 2.9, "mean_angstrom": 3.13, "film_atoms": 7, "film_atoms_near_the_least": 4, "near_means_within_angstrom": 0.35}, "Pb–Si": {"least_angstrom": 2.75, "mean_angstrom": 2.98, "film_atoms": 7, "film_atoms_near_the_least": 5, "near_means_within_angstrom": 0.35}}, "in_the_top_angstrom_of_a_cell_of_the_bare_face": "2 Si and 1 V", "area_angstrom2": 70.8, "film_principal_strains": [-0.0242, -0.0242], "angle_as_laid_between_film_shortest_in_plane_bond_and_face_shortest_repeat_degrees": 19.1, "k_mesh": [3, 3, 1], "crystals": ["VSi₂ is indexed in P6422, with a = 4.522 Å, c = 6.320 Å, as DFT relaxed it. It started from the Crystallography Open Database's entry 1532198, which PET-MAD relaxed first."], "structure_relaxed_by_PET_MAD": {"cell_angstrom": [[-4.522, 7.832, 0.0], [-9.044, 0.0, 0.0], [0.0, 0.0, 33.27]], "elements": ["V", "V", "V", "V", "Si", "Si", "Si", "Si", "Si", "Si", "Si", "Si", "V", "V", "V", "V", "Si", "Si", "Si", "Si", "Si", "Si", "Si", "Si", "V", "V", "V", "V", "Si", "Si", "Si", "Si", "Si", "Si", "Si", "Si", "V", "V", "V", "V", "Si", "Si", "Si", "Si", "Si", "Si", "Si", "Si", "V", "V", "V", "V", "Si", "Si", "Si", "Si", "Si", "Si", "Si", "Si", "V", "V", "V", "V", "Si", "Si", "Si", "Si", "Si", "Si", "Si", "Si", "Pb", "Pb", "Pb", "Pb", "Pb", "Pb", "Pb", "Pb", "Pb", "Pb", "Pb", "Pb", "Pb", "Pb", "Pb", "Pb", "Pb", "Pb", "Pb", "Pb", "Pb", "Pb", "Pb", "Pb", "Pb", "Pb", "Pb", "Pb"], "positions_angstrom": [[-2.259, 0.001, 5.642], [-6.781, 0.001, 5.642], [-4.52, 3.917, 5.642], [-9.042, 3.917, 5.642], [-4.539, 1.33, 5.501], [-9.061, 1.33, 5.501], [-6.8, 5.246, 5.501], [-11.322, 5.246, 5.501], [-2.239, 2.589, 5.5], [-6.761, 2.589, 5.5], [-4.5, 6.505, 5.5], [-9.022, 6.505, 5.5], [-10.173, 1.959, 7.688], [-5.651, 1.959, 7.688], [-12.434, 5.875, 7.688], [-7.912, 5.875, 7.688], [-3.354, 3.278, 7.658], [-7.876, 3.278, 7.658], [-5.615, 7.194, 7.658], [-10.137, 7.194, 7.658], [-3.426, 0.638, 7.658], [-7.948, 0.638, 7.658], [-5.687, 4.555, 7.658], [-10.209, 4.555, 7.658], [-3.392, 1.958, 9.778], [-7.914, 1.958, 9.778], [-5.652, 5.874, 9.778], [-10.174, 5.874, 9.778], [-1.105, 0.638, 9.778], [-5.627, 0.638, 9.778], [-3.366, 4.554, 9.778], [-7.888, 4.554, 9.778], [-5.678, 3.278, 9.778], [-10.2, 3.278, 9.778], [-7.939, 7.194, 9.778], [-12.461, 7.194, 9.778], [-2.263, 0.001, 11.887], [-6.787, 0.004, 11.886], [-4.526, 3.918, 11.884], [-9.045, 3.919, 11.884], [-4.518, 1.276, 11.881], [-9.039, 1.274, 11.882], [-6.779, 5.191, 11.882], [-11.31, 5.197, 11.871], [-2.259, 2.639, 11.872], [-6.788, 2.645, 11.882], [-4.53, 6.562, 11.882], [-9.05, 6.56, 11.881], [-10.174, 1.961, 13.964], [-5.656, 1.96, 13.967], [-12.44, 5.879, 13.964], [-7.914, 5.879, 13.965], [-3.368, 3.259, 13.964], [-7.886, 3.277, 14.007], [-5.627, 7.184, 14.008], [-10.156, 7.209, 13.992], [-3.417, 0.632, 13.995], [-7.945, 0.656, 14.008], [-5.684, 4.562, 14.008], [-10.204, 4.58, 13.962], [-3.357, 1.946, 16.044], [-7.928, 1.984, 16.104], [-5.648, 5.859, 16.103], [-10.223, 5.893, 16.036], [-1.108, 0.645, 16.107], [-5.646, 0.649, 16.121], [-3.385, 4.531, 16.052], [-8.007, 4.6, 16.087], [-5.572, 3.241, 16.093], [-10.191, 3.311, 16.053], [-7.927, 7.188, 16.123], [-12.46, 7.2, 16.114], [-11.848, 8.537, 18.855], [-9.397, 6.088, 18.815], [-11.321, 11.79, 18.624], [-8.774, 9.626, 18.809], [-15.381, 7.218, 18.835], [-17.159, 13.197, 18.688], [-14.559, 10.378, 18.707], [-11.898, 10.189, 21.892], [-9.29, 7.945, 21.911], [-6.676, 5.714, 21.929], [-8.643, 11.286, 21.768], [-15.112, 9.087, 22.015], [-12.54, 6.836, 21.978], [-14.457, 12.446, 21.792], [-12.564, 12.149, 24.91], [-9.98, 9.911, 24.91], [-7.396, 7.674, 24.91], [-4.812, 5.436, 24.91], [-15.794, 11.03, 24.91], [-13.21, 8.792, 24.91], [-10.626, 6.555, 24.91], [-11.272, 8.42, 27.77], [-8.688, 6.182, 27.77], [-10.626, 11.776, 27.77], [-8.042, 9.538, 27.77], [-14.502, 7.301, 27.77], [-16.44, 12.895, 27.77], [-13.856, 10.657, 27.77]]}, "structure_relaxed_by_DFT": {"cell_angstrom": [[-4.522, 7.832, 0.0], [-9.044, 0.0, 0.0], [0.0, 0.0, 33.27]], "elements": ["V", "V", "V", "V", "Si", "Si", "Si", "Si", "Si", "Si", "Si", "Si", "V", "V", "V", "V", "Si", "Si", "Si", "Si", "Si", "Si", "Si", "Si", "V", "V", "V", "V", "Si", "Si", "Si", "Si", "Si", "Si", "Si", "Si", "V", "V", "V", "V", "Si", "Si", "Si", "Si", "Si", "Si", "Si", "Si", "V", "V", "V", "V", "Si", "Si", "Si", "Si", "Si", "Si", "Si", "Si", "V", "V", "V", "V", "Si", "Si", "Si", "Si", "Si", "Si", "Si", "Si", "Pb", "Pb", "Pb", "Pb", "Pb", "Pb", "Pb", "Pb", "Pb", "Pb", "Pb", "Pb", "Pb", "Pb", "Pb", "Pb", "Pb", "Pb", "Pb", "Pb", "Pb", "Pb", "Pb", "Pb", "Pb", "Pb", "Pb", "Pb"], "positions_angstrom": [[-2.259, 0.001, 5.642], [-6.781, 0.001, 5.642], [-4.52, 3.917, 5.642], [-9.042, 3.917, 5.642], [-4.539, 1.33, 5.501], [-9.061, 1.33, 5.501], [-6.8, 5.246, 5.501], [-11.322, 5.246, 5.501], [-2.239, 2.589, 5.5], [-6.761, 2.589, 5.5], [-4.5, 6.505, 5.5], [-9.022, 6.505, 5.5], [-10.173, 1.959, 7.688], [-5.651, 1.959, 7.688], [-12.434, 5.875, 7.688], [-7.912, 5.875, 7.688], [-3.354, 3.278, 7.658], [-7.876, 3.278, 7.658], [-5.615, 7.194, 7.658], [-10.137, 7.194, 7.658], [-3.426, 0.638, 7.658], [-7.948, 0.638, 7.658], [-5.687, 4.555, 7.658], [-10.209, 4.555, 7.658], [-3.392, 1.958, 9.778], [-7.914, 1.958, 9.778], [-5.652, 5.874, 9.778], [-10.174, 5.874, 9.778], [-1.105, 0.638, 9.778], [-5.627, 0.638, 9.778], [-3.366, 4.554, 9.778], [-7.888, 4.554, 9.778], [-5.678, 3.278, 9.778], [-10.2, 3.278, 9.778], [-7.939, 7.194, 9.778], [-12.461, 7.194, 9.778], [-2.26, 0.0, 11.895], [-6.787, 0.005, 11.894], [-4.528, 3.92, 11.891], [-9.041, 3.917, 11.89], [-4.519, 1.278, 11.89], [-9.033, 1.274, 11.896], [-6.777, 5.19, 11.898], [-11.309, 5.2, 11.881], [-2.261, 2.638, 11.881], [-6.791, 2.647, 11.898], [-4.536, 6.563, 11.897], [-9.049, 6.558, 11.89], [-10.175, 1.96, 13.973], [-5.648, 1.963, 13.991], [-12.436, 5.882, 13.976], [-7.919, 5.878, 13.992], [-3.367, 3.266, 13.978], [-7.876, 3.286, 14.041], [-5.627, 7.189, 14.041], [-10.151, 7.218, 14.004], [-3.416, 0.626, 14.007], [-7.94, 0.653, 14.04], [-5.691, 4.557, 14.043], [-10.202, 4.574, 13.974], [-3.353, 1.95, 16.04], [-7.928, 1.981, 16.134], [-5.646, 5.864, 16.137], [-10.225, 5.893, 16.029], [-1.095, 0.678, 16.154], [-5.647, 0.643, 16.172], [-3.377, 4.537, 16.086], [-8.05, 4.607, 16.155], [-5.531, 3.235, 16.155], [-10.197, 3.305, 16.084], [-7.932, 7.197, 16.168], [-12.473, 7.174, 16.162], [-11.805, 8.53, 18.824], [-9.406, 6.079, 18.801], [-11.321, 11.776, 18.597], [-8.755, 9.621, 18.799], [-15.417, 7.216, 18.785], [-17.15, 13.258, 18.687], [-14.549, 10.3, 18.703], [-11.957, 10.197, 21.812], [-9.306, 7.992, 21.891], [-6.651, 5.735, 21.843], [-8.66, 11.274, 21.834], [-15.14, 9.117, 21.948], [-12.564, 6.885, 21.927], [-14.465, 12.54, 21.837], [-12.555, 12.118, 24.795], [-9.971, 9.88, 24.795], [-7.387, 7.642, 24.795], [-4.803, 5.404, 24.795], [-15.785, 10.999, 24.795], [-13.201, 8.761, 24.795], [-10.617, 6.523, 24.795], [-11.263, 8.388, 27.656], [-8.679, 6.15, 27.656], [-10.617, 11.745, 27.656], [-8.033, 9.507, 27.656], [-14.493, 7.269, 27.656], [-16.431, 12.864, 27.656], [-13.847, 10.626, 27.656]]}, "work_of_adhesion_is_capped": "The calculated work to part is larger than the metal's own work of cohesion, so the work of adhesion is the latter. The work to part is the interface's, and a margin of under about 0.1 J/m² doesn't settle which would break first.", "run_times": ["search of a film's placings with PET-MAD (100 atoms): 77 s on 16 vCPUs (AMD EPYC).", "r²SCAN+rVV10 relaxation of a slab, 5 runs (28 to 100 atoms): 34 to 345 s each on 16 vCPUs (AMD EPYC, Intel Xeon)."]}